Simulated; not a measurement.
{"formula": "La6Ni2Cu", "space_group": "Immm", "property": "Bader charges", "method": {"name": "r²SCAN, with Bader's analysis of the density", "program": "our DFT code", "known_error": "In our tests on over 100 crystals, our DFT code's and VASP's mean charges of an element differed by 0.01 e in the median, and by about 0.3 e at most, in perchlorates, where our DFT code's match a calculation with all the electrons."}, "notes": ["Sites are numbered by element in the order of the structure's list, and are given only where an element's atoms differ by 0.05 e or more.", "A Bader charge is not an oxidation state: in a salt it's usually smaller, and in an alloy it also counts how the atoms share the space.", "Our own script averages the atoms' charges, and gives any maximum of the density on a bond between two like atoms of a non-metal or metalloid to those atoms.", "Electrons between the atoms, as in an electride, count as an atom's unless the density has a maximum there."], "structure": {"cell": {"a": 9.362, "b": 10.254, "c": 10.492}, "sites": [["La", "8l", 0, 0.2993, 0.2071], ["La", "8m", 0.2066, 0, 0.1667], ["La", "8n", 0.3021, 0.3283, 0], ["Ni", "4g", 0, 0.1358, 0], ["Ni", "4i", 0, 0, 0.3637], ["Cu", "2b", 0, 0.5, 0.5], ["Cu", "2d", 0.5, 0, 0.5]], "relaxed_in": "r²SCAN", "starting_structure": "a calculated one from the Alexandria database"}, "values": {"mean_charges_e": {"La": 0.75, "Ni": -1.44, "Cu": -1.59}, "charges_of_unlike_sites_e": {"La1": 0.58, "La2": 0.81, "La3": 0.85, "Ni1": -1.38, "Ni2": -1.5, "Cu1": -1.62, "Cu2": -1.56}, "mean_basin_volumes_Å3": {"La": 29.1, "Ni": 22.6, "Cu": 32.0}}, "ground_state": {"method": "r²SCAN", "program": "our DFT code", "energy_above_hull_meV_per_atom": 29, "magnetic_order": "none"}, "run_times": {"this_property": ["Our DFT code, r²SCAN single point with Bader charges (18 atoms, 192 k-points): 22 s on 16 vCPUs (AMD EPYC)."]}}